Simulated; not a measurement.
{"material": "Cd(0001) on TiAl-ended Ti₃AlN(111) (antiperovskite structure)", "family": "metal films on conducting carbides and nitrides", "design": {"metal": "Cd(0001)", "substrate": "Ti3AlN(111):TiAl"}, "interface": "Cd(0001) on TiAl-ended Ti₃AlN(111) (antiperovskite structure)", "metal_structure": "hcp", "model": "A clean film on a clean face, at 0 K. It is strained to a common cell with at least six of its atoms to a layer, and never to a smaller one or a multiple of that, even where the two lattices match, so it usually meets the face at many different sites. The work of adhesion is the work to part them, or twice the metal's surface energy if that is less. The contact angle follows from it by the Young–Dupré equation.", "method": "r²SCAN+rVV10 with PAW at 450 eV, in the DFT code. The learned potential PET-MAD searched for the face's reconstruction and the film's placing, and DFT relaxed the lowest that it found, with the ceramic's lower half held and the film's outer layers rigid. There is no dipole correction. Each material's crystal and surface energy, and an insulator's band edges, were calculated once beforehand, and aren't among this design's timed runs.", "check_against_measurements": {"summary": "The work of adhesion was compared with published wetting, mostly read at second hand (Samsonov 1980, Xiao 1996, Nicholas 1998, Frage 2002, and others). Nearly all is of liquid drops, whose works were divided by 0.78, the median ratio of the liquids' measured tensions to the calculated surface energies. Only six pairs on these crystals were scored, too few for a verdict. Changes between Ag, Cu, Co and Ni on TiN were 0.89 J/m² off, against 1.68 for predicting none. The one change of substrate was 2.7 J/m² off, against a single doubtful angle for Co on ZrN, so the least change is supported only for a change of metal. On TiN and TiC, Ag, Cu, Co and Sn came out 0.5 to 1.2 J/m² too high. Pairs that reacted in the laboratory or were disputed were left out, though some are allowed here, such as Co on TiC. The angle was not scored, and the height is unchecked. Those six are all on the rock salt structure. Two that were found later, Cu on Mo₂C and Ag on Ti₂SnC, were missed by 0.1 and 0.2 J/m². The second was calculated to wet fully, so its value is just twice silver's surface energy. The other structures are unchecked, as are films of Sb, Bi and compounds.", "properties": {"work of adhesion": {"bar": "missed, with an error in a change of 1.30 J/m² where at most 0.45 was allowed, on 4 independent changes where 8 were needed", "least_change_taken_as_resolved": "1.5 J/m²"}}}, "warnings": ["This face's ending names its highest atoms, or an ionic crystal's highest cation, which needn't make up its whole outer plane.", "To fit the cell, the film is strained by over 7% in one direction, far more than a thick film would hold. The work to part is that strained film's, while the metal's surface energy, which sets the contact angle and caps the work of adhesion, is the unstrained one."], "work_of_adhesion_J_per_m2": 0.92, "work_to_part_J_per_m2": 2.34, "work_to_part_before_sides_relax_J_per_m2": 2.57, "work_to_part_by_PET_MAD_J_per_m2": 1.81, "given_back_as_sides_relax_J_per_m2": {"film": 0.11, "ceramic": 0.12}, "contact_angle_degrees": 0, "metal_surface_energy_J_per_m2": 0.46, "ceramic_surface_energy_mean_of_both_faces_J_per_m2": 2.46, "first_layer_above_highest_ceramic_atom_angstrom": 2.3, "first_layer_to_nearest_ceramic_atom": {"Cd–Ti": {"least_angstrom": 2.8, "mean_angstrom": 2.91, "film_atoms": 15, "film_atoms_near_the_least": 15, "near_means_within_angstrom": 0.35}, "Cd–Al": {"least_angstrom": 2.65, "mean_angstrom": 3.32, "film_atoms": 15, "film_atoms_near_the_least": 5, "near_means_within_angstrom": 0.35}, "Cd–N": {"least_angstrom": 3.69, "mean_angstrom": 4.23, "film_atoms": 15, "film_atoms_near_the_least": 4, "near_means_within_angstrom": 0.35}}, "in_the_top_angstrom_of_a_cell_of_the_bare_face": "1 Al and 3 Ti", "area_angstrom2": 116.7, "film_principal_strains": [0.0878, -0.0628], "angle_as_laid_between_film_shortest_in_plane_bond_and_face_shortest_repeat_degrees": 12.2, "k_mesh": [3, 2, 1], "crystals": ["Ti₃AlN is indexed in Pm-3m, with a = 4.105 Å, as DFT relaxed it. It started from the Materials Project's entry mp-10675, which PET-MAD relaxed first."], "structure_relaxed_by_PET_MAD": {"cell_angstrom": [[0.0, 10.054, 0.0], [-11.61, 0.0, 0.0], [0.0, 0.0, 29.781]], "elements": ["Ti", "Ti", "Ti", "Ti", "Ti", "Ti", "Ti", "Ti", "Ti", "Ti", "Ti", "Ti", "Al", "Al", "Al", "Al", "N", "N", "N", "N", "Ti", "Ti", "Ti", "Ti", "Ti", "Ti", "Ti", "Ti", "Ti", "Ti", "Ti", "Ti", "Al", "Al", "Al", "Al", "N", "N", "N", "N", "Ti", "Ti", "Ti", "Ti", "Ti", "Ti", "Ti", "Ti", "Ti", "Ti", "Ti", "Ti", "Al", "Al", "Al", "Al", "N", "N", "N", "N", "Ti", "Ti", "Ti", "Ti", "Ti", "Ti", "Ti", "Ti", "Ti", "Ti", "Ti", "Ti", "Al", "Al", "Al", "Al", "N", "N", "N", "N", "Cd", "Cd", "Cd", "Cd", "Cd", "Cd", "Cd", "Cd", "Cd", "Cd", "Cd", "Cd", "Cd", "Cd", "Cd", "Cd", "Cd", "Cd", "Cd", "Cd", "Cd", "Cd", "Cd", "Cd", "Cd", "Cd", "Cd", "Cd", "Cd", "Cd", "Cd", "Cd", "Cd", "Cd", "Cd", "Cd", "Cd", "Cd", "Cd", "Cd", "Cd", "Cd", "Cd", "Cd", "Cd", "Cd", "Cd", "Cd", "Cd", "Cd", "Cd", "Cd", "Cd", "Cd", "Cd", "Cd", "Cd", "Cd", "Cd", "Cd"], "positions_angstrom": [[-0.069, 8.333, 13.607], [-2.8, 3.416, 13.455], [-5.809, 8.424, 13.431], [-8.597, 3.286, 13.595], [-10.109, 5.734, 13.511], [-1.477, 0.814, 13.515], [-4.272, 5.894, 13.381], [-7.256, 0.794, 13.55], [-1.427, 5.847, 13.651], [-4.402, 0.908, 13.434], [-7.218, 5.794, 13.444], [-10.173, 0.696, 13.539], [-2.956, 8.413, 13.417], [-5.723, 3.37, 13.488], [-8.695, 8.309, 13.5], [0.075, 3.276, 13.421], [-0.005, 6.66, 12.404], [-2.887, 1.698, 12.32], [-5.8, 6.717, 12.3], [-8.718, 1.642, 12.38], [-2.914, 10.067, 11.144], [-5.788, 5.037, 11.129], [-8.686, 10.034, 11.188], [-0.015, 5.01, 11.186], [-1.46, 7.522, 11.199], [-4.317, 2.544, 11.129], [-7.278, 7.514, 11.138], [-10.13, 2.493, 11.166], [-4.376, 7.56, 11.107], [-7.231, 2.497, 11.212], [-10.181, 7.518, 11.201], [-1.425, 2.48, 11.129], [-5.807, 0.013, 11.147], [-8.707, 4.997, 11.175], [0.003, -0.026, 11.194], [-2.872, 5.034, 11.141], [-2.885, 8.378, 9.959], [-5.811, 3.345, 9.963], [-8.73, 8.372, 9.97], [0.02, 3.349, 9.962], [-2.902, 6.703, 8.767], [-5.805, 1.676, 8.767], [-8.707, 6.703, 8.767], [0.0, 1.676, 8.767], [-4.354, 9.216, 8.767], [-7.256, 4.189, 8.767], [-10.159, 9.216, 8.767], [-1.451, 4.189, 8.767], [-1.451, 9.216, 8.767], [-4.354, 4.189, 8.767], [-7.256, 9.216, 8.767], [-10.159, 4.189, 8.767], [-0.0, 6.703, 8.767], [-2.902, 1.676, 8.767], [-5.805, 6.703, 8.767], [-8.707, 1.676, 8.767], [-5.807, 0.002, 7.55], [-8.709, 5.029, 7.55], [-0.002, 0.002, 7.55], [-2.904, 5.029, 7.55], [-0.002, 8.417, 6.321], [-2.905, 3.389, 6.321], [-5.807, 8.417, 6.321], [-8.71, 3.389, 6.321], [-10.132, 5.852, 6.323], [-1.425, 0.824, 6.323], [-4.328, 5.852, 6.323], [-7.23, 0.824, 6.323], [-1.483, 5.851, 6.322], [-4.386, 0.824, 6.322], [-7.288, 5.851, 6.322], [-10.191, 0.824, 6.322], [-2.904, 8.381, 6.433], [-5.807, 3.354, 6.433], [-8.709, 8.381, 6.433], [-0.002, 3.354, 6.433], [-0.003, 6.707, 5.5], [-2.906, 1.68, 5.5], [-5.808, 6.707, 5.5], [-8.711, 1.68, 5.5], [-11.905, 10.832, 16.104], [-14.648, 11.945, 16.003], [-17.479, 11.784, 16.042], [-20.409, 11.501, 16.085], [-15.052, 15.027, 15.981], [-18.351, 14.384, 15.996], [-21.38, 14.063, 16.182], [-12.567, 13.728, 15.93], [-13.535, 18.017, 15.918], [-17.063, 16.935, 15.919], [-20.065, 16.6, 15.973], [-11.422, 16.341, 16.108], [-15.861, 19.486, 15.919], [-18.758, 19.216, 16.034], [-21.676, 18.876, 16.054], [-12.65, 11.972, 18.726], [-14.817, 13.897, 18.713], [-17.934, 13.227, 18.679], [-21.074, 12.626, 18.795], [-14.103, 16.617, 18.586], [-17.098, 15.872, 18.71], [-20.16, 15.274, 18.801], [-23.312, 14.632, 18.701], [-13.581, 19.368, 18.539], [-16.647, 18.604, 18.699], [-19.718, 18.0, 18.65], [-22.731, 17.374, 18.822], [-15.783, 11.237, 18.734], [-18.88, 10.603, 18.759], [-22.053, 20.074, 18.758], [-13.117, 10.632, 21.495], [-15.439, 12.643, 21.495], [-18.535, 11.972, 21.495], [-21.631, 11.302, 21.495], [-14.665, 15.324, 21.495], [-17.761, 14.653, 21.495], [-20.857, 13.983, 21.495], [-12.343, 13.313, 21.495], [-13.891, 18.005, 21.495], [-16.987, 17.335, 21.495], [-20.083, 16.664, 21.495], [-11.569, 15.994, 21.495], [-16.213, 20.016, 21.495], [-19.309, 19.346, 21.495], [-22.405, 18.675, 21.495], [-11.827, 11.749, 24.281], [-14.149, 13.76, 24.281], [-17.245, 13.089, 24.281], [-20.341, 12.419, 24.281], [-13.375, 16.441, 24.281], [-16.471, 15.771, 24.281], [-19.567, 15.1, 24.281], [-22.663, 14.43, 24.281], [-12.601, 19.122, 24.281], [-15.697, 18.452, 24.281], [-18.793, 17.782, 24.281], [-21.889, 17.111, 24.281], [-14.923, 11.078, 24.281], [-18.019, 10.408, 24.281], [-21.115, 19.792, 24.281]]}, "structure_relaxed_by_DFT": {"cell_angstrom": [[0.0, 10.054, 0.0], [-11.61, 0.0, 0.0], [0.0, 0.0, 29.781]], "elements": ["Ti", "Ti", "Ti", "Ti", "Ti", "Ti", "Ti", "Ti", "Ti", "Ti", "Ti", "Ti", "Al", "Al", "Al", "Al", "N", "N", "N", "N", "Ti", "Ti", "Ti", "Ti", "Ti", "Ti", "Ti", "Ti", "Ti", "Ti", "Ti", "Ti", "Al", "Al", "Al", "Al", "N", "N", "N", "N", "Ti", "Ti", "Ti", "Ti", "Ti", "Ti", "Ti", "Ti", "Ti", "Ti", "Ti", "Ti", "Al", "Al", "Al", "Al", "N", "N", "N", "N", "Ti", "Ti", "Ti", "Ti", "Ti", "Ti", "Ti", "Ti", "Ti", "Ti", "Ti", "Ti", "Al", "Al", "Al", "Al", "N", "N", "N", "N", "Cd", "Cd", "Cd", "Cd", "Cd", "Cd", "Cd", "Cd", "Cd", "Cd", "Cd", "Cd", "Cd", "Cd", "Cd", "Cd", "Cd", "Cd", "Cd", "Cd", "Cd", "Cd", "Cd", "Cd", "Cd", "Cd", "Cd", "Cd", "Cd", "Cd", "Cd", "Cd", "Cd", "Cd", "Cd", "Cd", "Cd", "Cd", "Cd", "Cd", "Cd", "Cd", "Cd", "Cd", "Cd", "Cd", "Cd", "Cd", "Cd", "Cd", "Cd", "Cd", "Cd", "Cd", "Cd", "Cd", "Cd", "Cd", "Cd", "Cd"], "positions_angstrom": [[-0.146, 8.383, 13.577], [-2.78, 3.43, 13.428], [-5.695, 8.434, 13.455], [-8.516, 3.232, 13.672], [-10.05, 5.767, 13.446], [-1.458, 0.936, 13.57], [-4.24, 5.908, 13.413], [-7.337, 0.632, 13.486], [-1.396, 5.844, 13.578], [-4.465, 0.969, 13.375], [-7.153, 5.666, 13.397], [-10.201, 0.696, 13.523], [-2.935, 8.438, 13.405], [-5.695, 3.357, 13.438], [-8.71, 8.297, 13.479], [0.11, 3.352, 13.36], [0.021, 6.703, 12.394], [-2.884, 1.696, 12.324], [-5.806, 6.729, 12.343], [-8.72, 1.663, 12.389], [-2.921, 10.058, 11.131], [-5.749, 5.062, 11.083], [-8.736, 10.075, 11.123], [0.005, 5.044, 11.132], [-1.466, 7.512, 11.152], [-4.283, 2.549, 11.07], [-7.296, 7.535, 11.161], [-10.114, 2.533, 11.142], [-4.388, 7.567, 11.09], [-7.193, 2.504, 11.223], [-10.204, 7.562, 11.14], [-1.416, 2.487, 11.101], [-5.82, 0.007, 11.154], [-8.69, 5.0, 11.168], [-0.014, -0.009, 11.213], [-2.87, 5.044, 11.166], [-2.891, 8.379, 9.954], [-5.812, 3.347, 9.959], [-8.718, 8.378, 9.962], [0.022, 3.358, 9.956], [-2.902, 6.703, 8.767], [-5.805, 1.676, 8.767], [-8.707, 6.703, 8.767], [0.0, 1.676, 8.767], [-4.354, 9.216, 8.767], [-7.256, 4.189, 8.767], [-10.159, 9.216, 8.767], [-1.451, 4.189, 8.767], [-1.451, 9.216, 8.767], [-4.354, 4.189, 8.767], [-7.256, 9.216, 8.767], [-10.159, 4.189, 8.767], [0.0, 6.703, 8.767], [-2.902, 1.676, 8.767], [-5.805, 6.703, 8.767], [-8.707, 1.676, 8.767], [-5.807, 0.002, 7.55], [-8.709, 5.029, 7.55], [-0.002, 0.002, 7.55], [-2.904, 5.029, 7.55], [-0.002, 8.417, 6.321], [-2.905, 3.389, 6.321], [-5.807, 8.417, 6.321], [-8.71, 3.389, 6.321], [-10.132, 5.852, 6.323], [-1.425, 0.824, 6.323], [-4.328, 5.852, 6.323], [-7.23, 0.824, 6.323], [-1.483, 5.851, 6.322], [-4.386, 0.824, 6.322], [-7.288, 5.851, 6.322], [-10.191, 0.824, 6.322], [-2.904, 8.381, 6.433], [-5.807, 3.354, 6.433], [-8.709, 8.381, 6.433], [-0.002, 3.354, 6.433], [-0.003, 6.707, 5.5], [-2.906, 1.68, 5.5], [-5.808, 6.707, 5.5], [-8.711, 1.68, 5.5], [-12.146, 10.388, 16.144], [-15.008, 12.261, 15.966], [-17.802, 11.745, 15.898], [-20.621, 11.301, 16.091], [-14.635, 15.12, 15.946], [-17.853, 14.508, 15.924], [-21.234, 13.977, 16.161], [-12.429, 13.261, 15.834], [-13.569, 17.843, 15.912], [-16.741, 17.053, 15.989], [-19.938, 16.449, 15.891], [-11.455, 16.087, 16.023], [-15.743, 19.665, 15.859], [-18.727, 19.1, 15.972], [-21.678, 18.64, 15.962], [-12.686, 11.904, 18.625], [-14.921, 13.862, 18.608], [-18.023, 13.205, 18.561], [-21.111, 12.565, 18.724], [-14.269, 16.583, 18.576], [-17.318, 15.892, 18.626], [-20.335, 15.256, 18.709], [-23.435, 14.568, 18.545], [-13.613, 19.302, 18.518], [-16.692, 18.601, 18.584], [-19.792, 17.961, 18.532], [-22.852, 17.32, 18.677], [-15.827, 11.206, 18.62], [-18.894, 10.557, 18.626], [-22.039, 19.994, 18.626], [-13.147, 10.583, 21.327], [-15.469, 12.594, 21.327], [-18.565, 11.924, 21.327], [-21.661, 11.253, 21.327], [-14.695, 15.275, 21.327], [-17.791, 14.605, 21.327], [-20.887, 13.934, 21.327], [-12.373, 13.264, 21.327], [-13.921, 17.956, 21.327], [-17.017, 17.286, 21.327], [-20.113, 16.616, 21.327], [-11.599, 15.945, 21.327], [-16.243, 19.967, 21.327], [-19.339, 19.297, 21.327], [-22.435, 18.627, 21.327], [-11.858, 11.7, 24.113], [-14.179, 13.711, 24.113], [-17.275, 13.041, 24.113], [-20.371, 12.37, 24.113], [-13.406, 16.392, 24.113], [-16.501, 15.722, 24.113], [-19.597, 15.052, 24.113], [-22.693, 14.381, 24.113], [-12.632, 19.074, 24.113], [-15.727, 18.403, 24.113], [-18.823, 17.733, 24.113], [-21.919, 17.063, 24.113], [-14.953, 11.03, 24.113], [-18.049, 10.36, 24.113], [-21.145, 19.744, 24.113]]}, "work_of_adhesion_is_capped": "The calculated work to part is larger than the metal's own work of cohesion, so the work of adhesion is the latter. The work to part is the interface's, and a margin of under about 0.1 J/m² doesn't settle which would break first.", "run_times": ["search of a film's placings with PET-MAD (140 atoms): 195 s on 16 vCPUs (AMD EPYC).", "r²SCAN+rVV10 relaxation of a slab, 5 runs (60 to 140 atoms): 61 to 878 s each on 16 vCPUs (AMD EPYC, Intel Xeon)."]}